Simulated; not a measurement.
{"material": "amorphous Y₀.₈Si₀.₂O₁.₆ on monolayer WS₂", "family": "amorphous insulators on monolayer channels", "design": {"channel": "WS2", "host": "Y", "guest": "Si", "share": 0.2, "nitrogen": 0}, "what": "one periodic stack of amorphous Y₀.₈Si₀.₂O₁.₆ and monolayer WS₂, with two interfaces", "formula": "W12Y36H8O76S24Si9", "method": "A stack is periodic, with one perfect trigonal prismatic sheet of 12 formula units between the two faces of a film of the insulator. The film was melted and quenched alone by the learned potential PET-MAD, with every mass set to 25 u, and four hydrogens on each face, which extra anions balance (two H₂O in an oxide). Restraints kept it within 21 Å, the anions apart, and each hydrogen on an anion near its face. That potential, with D3's dispersion, laid the sheet on the film and set the stack's height. Then r²SCAN+rVV10 relaxed its atoms for up to about eight steps at Γ, and r²SCAN at one other k-point lined up the sheet and the film's middle by the potentials at their atoms. The insulator's edges are medians over 6 cells of the glass alone, which PET-MAD quenched and r²SCAN relaxed. They are from PBE0 with 1/ε∞ of exact exchange, in one snapshot of PET-MAD's zero-point and 300 K vibrations. The sheet is cut from the 2H crystal, as r²SCAN+rVV10 relaxes that. Its edges are the free sheet's in HSE06, each moved as spin–orbit coupling moves r²SCAN's. The code is our DFT code, but for the crystal, the spin–orbit shifts and the glass's ε∞, which are VASP's.", "check_against_measurements": {"summary": "This method failed its check, against 20 barriers for holes by photoemission on MoS₂ and WS₂ of one or more layers. A change of insulator was 1.31 eV off (root mean square), where 0.5 was allowed and predicting no change gives 1.28. The values were 1.0 eV off, and the worst, one each of TiO₂ and ZnO, 2.5 eV. Three changes of channel on silica were 0.95 eV off, against 0.57. Six conduction edges by internal photoemission were from 0.4 eV too low to 1.4 eV too high. These figures are from before hydrogen was tethered to the anions in the melt. The channel's gap, which the barrier for electrons subtracts, is unchecked, as are the density, the permittivity and the bonds.", "properties": {}}, "caveats": ["The barriers rest on the dipoles of the film's faces, which the potential and the assumed amount of hydrogen set, and the standard errors leave that out. The potential feels no long-range field, and nothing keeps a film unpolarised. So a stack's barriers are for the film's middle, between faces whose own can differ by 2 eV. An insulator that is grown on a sheet may meet it quite differently, and its screening of the sheet's gap isn't included.", "A stack has a gap if r²SCAN gives it over 0.3 eV at its one k-point. The others are averaged in, and the mean is unsound if they are the majority.", "By our own rule, a cell is partly crystallised if its cations' strongest Bragg peak is over half a perfect crystal's. Glassy ones have 0.15 to 0.4 of it, and some lie between.", "The hybrid's gaps of these glasses can miss those of real films by about 2 eV either way. Silica's is 9.9 eV against a measured 8.9 (Afanas'ev and Stesmans, 2000).", "The quick quench leaves defects in some films, such as molecules of water, or silicon with under four anions."], "against_photoemission": "This very pair wasn't compared. In the check's Y₂O₃ on monolayer WS₂, the barrier for holes is 1.40 eV below one group's measured value. This design may miss by another amount.", "this_stack": {"electron_barrier_ev": 2.297, "hole_barrier_ev": 1.884, "r2scan_gap_at_one_k_point_ev": 2.426}, "mean_of_all_stacks": {"electron_barrier_ev": 3.107, "hole_barrier_ev": 1.074, "percent_with_a_gap": 100.0}, "partly_crystallised": false, "strongest_bragg_peak_of_the_cations": 0.261, "closest_pair_across_without_hydrogen": {"atoms": "S–O", "angstrom": 2.99}, "hydrogens_on_no_anion": 0, "quench_ps": 15.0, "structure_from_learned_potential": {"lattice_angstrom": [[10.97, 0.0, 0.0], [-5.485, 9.5, 0.0], [0.0, 0.0, 25.224]], "sites_fractional": [["W", 0.1892, 0.6807, 0.0601], ["S", 0.8572, 0.3474, 0.9977], ["S", 0.8554, 0.3473, 0.1215], ["W", 0.3562, 0.0139, 0.0601], ["S", 0.0229, 0.6807, 0.9982], ["S", 0.0216, 0.6784, 0.1212], ["W", 0.1896, 0.1807, 0.0602], ["S", 0.8565, 0.8471, 0.9981], ["S", 0.8553, 0.847, 0.1218], ["W", 0.3567, 0.5139, 0.0606], ["S", 0.0228, 0.1805, 0.9984], ["S", 0.0223, 0.1806, 0.122], ["W", 0.5233, 0.8475, 0.0601], ["S", 0.1906, 0.5148, 0.9994], ["S", 0.1889, 0.5142, 0.1223], ["W", 0.5228, 0.3483, 0.0595], ["S", 0.1893, 0.0131, 0.9983], ["S", 0.1897, 0.0142, 0.1222], ["W", 0.6892, 0.6799, 0.0598], ["S", 0.3553, 0.3474, 0.9979], ["S", 0.3565, 0.3471, 0.122], ["W", 0.8555, 0.0137, 0.06], ["S", 0.5223, 0.6804, 0.9982], ["S", 0.5233, 0.681, 0.1222], ["W", 0.6902, 0.1805, 0.0593], ["S", 0.3561, 0.8474, 0.9983], ["S", 0.3558, 0.8469, 0.1218], ["W", 0.8554, 0.5133, 0.0593], ["S", 0.5225, 0.1804, 0.998], ["S", 0.5247, 0.1824, 0.1206], ["W", 0.0225, 0.8466, 0.0602], ["S", 0.6896, 0.514, 0.9971], ["S", 0.69, 0.5139, 0.1216], ["W", 0.0226, 0.3471, 0.0603], ["S", 0.6892, 0.0136, 0.9977], ["S", 0.6892, 0.0149, 0.1218], ["O", 0.4943, 0.4458, 0.6317], ["O", 0.9601, 0.9894, 0.7008], ["Y", 0.2751, 0.5822, 0.7765], ["Y", 0.0015, 0.1964, 0.5153], ["O", 0.0185, 0.2087, 0.6058], ["O", 0.8999, 0.0404, 0.345], ["O", 0.0063, 0.9229, 0.5925], ["O", 0.0773, 0.7747, 0.6707], ["Y", 0.3856, 0.3383, 0.4462], ["O", 0.4472, 0.0282, 0.8816], ["O", 0.2273, 0.7928, 0.544], ["O", 0.7937, 0.0224, 0.539], ["Y", 0.3374, 0.3051, 0.7622], ["O", 0.9203, 0.7094, 0.516], ["O", 0.0664, 0.5655, 0.8055], ["Y", 0.6791, 0.2213, 0.7196], ["Si", 0.7659, 0.9343, 0.3082], ["O", 0.6469, 0.4904, 0.2686], ["Y", 0.7158, 0.4741, 0.8303], ["O", 0.5104, 0.5956, 0.4025], ["O", 0.4176, 0.8024, 0.7964], ["Si", 0.6738, 0.6371, 0.4118], ["Y", 0.1343, 0.6983, 0.3624], ["Y", 0.499, 0.6138, 0.5671], ["O", 0.6141, 0.8496, 0.3414], ["O", 0.2834, 0.5346, 0.5918], ["Y", 0.5719, 0.9729, 0.5396], ["Y", 0.2075, 0.9813, 0.269], ["O", 0.9626, 0.5152, 0.3156], ["O", 0.176, 0.1625, 0.285], ["Y", 0.842, 0.9708, 0.6261], ["O", 0.8204, 0.1424, 0.7545], ["Y", 0.4826, 0.929, 0.2939], ["O", 0.4947, 0.9847, 0.7085], ["Y", 0.87, 0.6488, 0.2856], ["O", 0.1488, 0.5466, 0.4227], ["O", 0.1269, 0.3332, 0.7781], ["Si", 0.2347, 0.2585, 0.3362], ["Si", 0.6001, 0.413, 0.6653], ["O", 0.2193, 0.2502, 0.687], ["Y", 0.8925, 0.2519, 0.3229], ["O", 0.4464, 0.5395, 0.7554], ["O", 0.1818, 0.5919, 0.7044], ["O", 0.3669, 0.833, 0.3757], ["O", 0.7211, 0.5763, 0.3639], ["Y", 0.4955, 0.2625, 0.558], ["O", 0.6811, 0.3015, 0.8829], ["O", 0.4693, 0.3632, 0.8378], ["Si", 0.6101, 0.1463, 0.8603], ["O", 0.5586, 0.7745, 0.5046], ["O", 0.4569, 0.7136, 0.2557], ["O", 0.557, 0.1299, 0.798], ["O", 0.3506, 0.1345, 0.4895], ["O", 0.0196, 0.8088, 0.2253], ["O", 0.724, 0.7516, 0.5918], ["Y", 0.6495, 0.9443, 0.7887], ["O", 0.9463, 0.3546, 0.5182], ["Si", 0.1076, 0.3835, 0.413], ["O", 0.9027, 0.6082, 0.8743], ["Y", 0.9022, 0.692, 0.608], ["Y", 0.9297, 0.3077, 0.8253], ["Y", 0.8314, 0.3287, 0.5929], ["Y", 0.0713, 0.5891, 0.504], ["O", 0.7508, 0.5592, 0.6709], ["O", 0.2415, 0.7846, 0.2818], ["O", 0.6933, 0.067, 0.635], ["Y", 0.7298, 0.254, 0.4433], ["O", 0.1202, 0.8252, 0.8259], ["Y", 0.3775, 0.0313, 0.4137], ["O", 0.4189, 0.0341, 0.2299], ["O", 0.9377, 0.2755, 0.4126], ["Si", 0.0595, 0.6685, 0.8526], ["O", 0.0003, 0.5585, 0.591], ["O", 0.0464, 0.8318, 0.3332], ["O", 0.8477, 0.6613, 0.7648], ["Y", 0.1602, 0.0126, 0.6667], ["Y", 0.5519, 0.6066, 0.3018], ["O", 0.2273, 0.0489, 0.7544], ["Y", 0.3403, 0.9486, 0.7918], ["O", 0.8933, 0.3545, 0.6791], ["O", 0.62, 0.2893, 0.6381], ["Si", 0.7883, 0.5526, 0.5002], ["O", 0.7381, 0.0451, 0.2736], ["Y", 0.8021, 0.8414, 0.5087], ["O", 0.7759, 0.8055, 0.4209], ["O", 0.1541, 0.8658, 0.4349], ["O", 0.705, 0.2223, 0.3533], ["Y", 0.6572, 0.6697, 0.7298], ["O", 0.4113, 0.4009, 0.5304], ["O", 0.15, 0.3495, 0.3524], ["Y", 0.2213, 0.6832, 0.6246], ["Y", 0.0147, 0.9541, 0.3952], ["O", 0.8541, 0.4921, 0.4588], ["O", 0.0643, 0.3899, 0.8923], ["Si", 0.5628, 0.9288, 0.6647], ["O", 0.6384, 0.8488, 0.6933], ["O", 0.5614, 0.0131, 0.4519], ["O", 0.8061, 0.3861, 0.7783], ["O", 0.546, 0.2855, 0.4171], ["O", 0.3997, 0.0781, 0.3279], ["O", 0.4627, 0.8336, 0.616], ["O", 0.6658, 0.5759, 0.473], ["O", 0.7237, 0.0925, 0.8598], ["O", 0.6466, 0.1967, 0.534], ["O", 0.0101, 0.0099, 0.4814], ["O", 0.5502, 0.3576, 0.7258], ["O", 0.7717, 0.7991, 0.2843], ["Y", 0.5191, 0.8069, 0.419], ["O", 0.2206, 0.1627, 0.389], ["Y", 0.573, 0.3123, 0.329], ["O", 0.2899, 0.1298, 0.5969], ["Y", 0.1637, 0.9521, 0.5228], ["O", 0.1814, 0.3408, 0.4592], ["Y", 0.9741, 0.8816, 0.7796], ["Y", 0.011, 0.2395, 0.7043], ["O", 0.1761, 0.6796, 0.896], ["O", 0.7559, 0.8293, 0.7941], ["O", 0.4004, 0.3779, 0.3339], ["O", 0.7256, 0.4719, 0.5553], ["Y", 0.9663, 0.5627, 0.7232], ["Y", 0.2575, 0.3242, 0.6081], ["H", 0.4428, 0.0452, 0.1929], ["H", 0.4349, 0.6946, 0.2186], ["H", 0.2124, 0.722, 0.2519], ["H", 0.9741, 0.8266, 0.196], ["H", 0.4442, 0.3187, 0.8721], ["H", 0.1536, 0.5828, 0.9044], ["H", 0.4269, 0.9764, 0.9145], ["H", 0.0738, 0.337, 0.9208]]}, "structure_after_r2scan": {"lattice_angstrom": [[10.97, 0.0, 0.0], [-5.485, 9.5, 0.0], [0.0, 0.0, 25.224]], "sites_fractional": [["W", 0.2003, 0.6856, 0.0593], ["S", 0.8684, 0.3525, 0.9969], ["S", 0.8676, 0.3529, 0.1218], ["W", 0.3682, 0.0198, 0.06], ["S", 0.0339, 0.6863, 0.9973], ["S", 0.0338, 0.684, 0.1213], ["W", 0.2014, 0.1861, 0.06], ["S", 0.8682, 0.8528, 0.9973], ["S", 0.8668, 0.8526, 0.1214], ["W", 0.3681, 0.5194, 0.06], ["S", 0.0349, 0.186, 0.9978], ["S", 0.034, 0.1859, 0.122], ["W", 0.5353, 0.853, 0.0595], ["S", 0.2021, 0.5197, 0.9981], ["S", 0.2011, 0.5197, 0.1221], ["W", 0.5347, 0.3537, 0.0594], ["S", 0.2014, 0.0193, 0.9977], ["S", 0.2012, 0.0193, 0.1223], ["W", 0.7012, 0.6855, 0.0593], ["S", 0.3673, 0.3527, 0.9974], ["S", 0.3683, 0.3529, 0.1222], ["W", 0.8673, 0.0195, 0.0596], ["S", 0.5342, 0.6857, 0.9973], ["S", 0.5353, 0.6863, 0.1218], ["W", 0.7018, 0.1862, 0.0593], ["S", 0.3681, 0.8532, 0.9976], ["S", 0.3676, 0.851, 0.1214], ["W", 0.8675, 0.519, 0.059], ["S", 0.5343, 0.1864, 0.9977], ["S", 0.5367, 0.1885, 0.1212], ["W", 0.0344, 0.8521, 0.0598], ["S", 0.7009, 0.5193, 0.9967], ["S", 0.7019, 0.5198, 0.1216], ["W", 0.0344, 0.3529, 0.0598], ["S", 0.7012, 0.0193, 0.997], ["S", 0.701, 0.0196, 0.122], ["O", 0.4929, 0.4484, 0.6326], ["O", 0.9565, 0.9874, 0.7009], ["Y", 0.2704, 0.5808, 0.7771], ["Y", 0.0005, 0.1948, 0.5162], ["O", 0.0165, 0.2066, 0.6066], ["O", 0.8968, 0.0387, 0.3456], ["O", 0.0038, 0.9222, 0.5928], ["O", 0.0742, 0.7737, 0.6713], ["Y", 0.3821, 0.3363, 0.4462], ["O", 0.4434, 0.0295, 0.8818], ["O", 0.2226, 0.7906, 0.5442], ["O", 0.792, 0.0223, 0.5394], ["Y", 0.3312, 0.3037, 0.7629], ["O", 0.9175, 0.709, 0.5162], ["O", 0.0622, 0.5646, 0.8048], ["Y", 0.6765, 0.2201, 0.7193], ["Si", 0.763, 0.9326, 0.3087], ["O", 0.6442, 0.4902, 0.2688], ["Y", 0.7111, 0.4722, 0.829], ["O", 0.5066, 0.5937, 0.4031], ["O", 0.4115, 0.8015, 0.7961], ["Si", 0.67, 0.6356, 0.4122], ["Y", 0.1303, 0.6971, 0.3633], ["Y", 0.497, 0.6117, 0.5665], ["O", 0.6114, 0.8482, 0.342], ["O", 0.2822, 0.5354, 0.592], ["Y", 0.5705, 0.9723, 0.5393], ["Y", 0.2051, 0.9797, 0.2705], ["O", 0.9587, 0.5161, 0.3166], ["O", 0.1733, 0.1611, 0.2848], ["Y", 0.8396, 0.9692, 0.6263], ["O", 0.8175, 0.1419, 0.755], ["Y", 0.4788, 0.9262, 0.2947], ["O", 0.4937, 0.9846, 0.7089], ["Y", 0.8674, 0.6474, 0.2863], ["O", 0.1467, 0.5448, 0.423], ["O", 0.1229, 0.3315, 0.7785], ["Si", 0.2321, 0.2569, 0.3363], ["Si", 0.5974, 0.4125, 0.6656], ["O", 0.2157, 0.249, 0.6875], ["Y", 0.888, 0.2487, 0.3226], ["O", 0.4416, 0.5389, 0.7566], ["O", 0.1768, 0.587, 0.7044], ["O", 0.3638, 0.8333, 0.3757], ["O", 0.7169, 0.574, 0.3644], ["Y", 0.4918, 0.261, 0.5579], ["O", 0.6832, 0.3, 0.8816], ["O", 0.4651, 0.3563, 0.8381], ["Si", 0.6073, 0.1434, 0.86], ["O", 0.5562, 0.7737, 0.5048], ["O", 0.4543, 0.7133, 0.2567], ["O", 0.5553, 0.1279, 0.7977], ["O", 0.3471, 0.134, 0.4894], ["O", 0.0186, 0.8066, 0.2253], ["O", 0.7217, 0.7502, 0.5918], ["Y", 0.6433, 0.9412, 0.7874], ["O", 0.9456, 0.3531, 0.5188], ["Si", 0.1039, 0.3813, 0.4128], ["O", 0.8984, 0.6042, 0.8738], ["Y", 0.9001, 0.6909, 0.608], ["Y", 0.9226, 0.3046, 0.8252], ["Y", 0.8277, 0.3274, 0.5928], ["Y", 0.0696, 0.5866, 0.5045], ["O", 0.7505, 0.5565, 0.6707], ["O", 0.2371, 0.7816, 0.2828], ["O", 0.6932, 0.0678, 0.6359], ["Y", 0.7259, 0.252, 0.4435], ["O", 0.1155, 0.8235, 0.8254], ["Y", 0.3745, 0.0308, 0.4137], ["O", 0.4142, 0.0297, 0.2297], ["O", 0.9341, 0.2755, 0.4123], ["Si", 0.0554, 0.6667, 0.852], ["O", 0.9985, 0.5573, 0.5914], ["O", 0.043, 0.8305, 0.3339], ["O", 0.8421, 0.6583, 0.7649], ["Y", 0.1574, 0.0124, 0.6667], ["Y", 0.5488, 0.6051, 0.302], ["O", 0.2232, 0.0485, 0.7544], ["Y", 0.3364, 0.9493, 0.792], ["O", 0.8894, 0.3526, 0.679], ["O", 0.6139, 0.2867, 0.6384], ["Si", 0.7865, 0.5519, 0.5004], ["O", 0.735, 0.0429, 0.2739], ["Y", 0.7991, 0.8404, 0.5088], ["O", 0.7725, 0.8039, 0.4211], ["O", 0.1512, 0.8644, 0.4354], ["O", 0.7012, 0.2199, 0.3534], ["Y", 0.6518, 0.6664, 0.7291], ["O", 0.4071, 0.3989, 0.5307], ["O", 0.1464, 0.3465, 0.3524], ["Y", 0.2185, 0.6822, 0.625], ["Y", 0.0116, 0.9525, 0.3957], ["O", 0.8524, 0.4905, 0.4594], ["O", 0.0638, 0.3901, 0.8911], ["Si", 0.5606, 0.9292, 0.6644], ["O", 0.6329, 0.8456, 0.6927], ["O", 0.5584, 0.0117, 0.4519], ["O", 0.8033, 0.385, 0.7776], ["O", 0.5431, 0.2838, 0.4174], ["O", 0.3967, 0.0776, 0.3276], ["O", 0.459, 0.8371, 0.6156], ["O", 0.663, 0.5745, 0.4735], ["O", 0.718, 0.0859, 0.8596], ["O", 0.6438, 0.1959, 0.5338], ["O", 0.0073, 0.0086, 0.4816], ["O", 0.5483, 0.3609, 0.7266], ["O", 0.7688, 0.7979, 0.2844], ["Y", 0.5136, 0.804, 0.4193], ["O", 0.2181, 0.1604, 0.3889], ["Y", 0.572, 0.3127, 0.3294], ["O", 0.2869, 0.131, 0.5971], ["Y", 0.1603, 0.9503, 0.5227], ["O", 0.177, 0.3372, 0.4588], ["Y", 0.9695, 0.8794, 0.7788], ["Y", 0.0077, 0.2397, 0.7044], ["O", 0.1733, 0.6782, 0.8951], ["O", 0.751, 0.8273, 0.7922], ["O", 0.3978, 0.3763, 0.3344], ["O", 0.7238, 0.4706, 0.5555], ["Y", 0.9622, 0.5612, 0.7227], ["Y", 0.2555, 0.3248, 0.6088], ["H", 0.4345, 0.0322, 0.1926], ["H", 0.4191, 0.6895, 0.221], ["H", 0.2012, 0.7196, 0.2527], ["H", 0.9688, 0.8328, 0.2005], ["H", 0.4401, 0.3111, 0.8723], ["H", 0.1504, 0.5807, 0.9027], ["H", 0.4226, 0.9694, 0.9125], ["H", 0.088, 0.3423, 0.9173]]}, "definitions": "The barrier for holes is the channel's valence edge less the insulator's, and that for electrons is the insulator's conduction edge less the channel's. By our own rule, the glass's valence edge passes over one filled level for every 20 anions, which in oxides usually puts it 0.2 to 0.7 eV under the highest, and with nitrogen can put it further. Its conduction edge passes over up to as many empty levels that are spread over fewer than ten atoms.", "run_times": ["r²SCAN and HSE06 on the channel in our DFT code, 2 runs (3 to 12 atoms): 22 to 28 s each on 16 vCPUs (AMD EPYC, Intel Xeon).", "melt, quench and vibrations of the glass with PET-MAD, 6 runs (104 atoms): 2,905 to 3,006 s each on 4 vCPUs (AMD EPYC).", "r²SCAN relaxation of the glass in our DFT code, 6 runs (104 atoms): 149 to 583 s each on 16 vCPUs (AMD EPYC, Intel Xeon).", "levels of the glass in our DFT code, once with HSE06 and twice with dielectric-dependent PBE0, 6 runs (104 atoms): 224 to 432 s each on 16 vCPUs (AMD EPYC, Intel Xeon).", "melt and quench of the film with PET-MAD, 16 runs (129 atoms): 1,151 to 1,477 s each on 4 vCPUs (AMD EPYC, Intel Xeon).", "relaxation of the sheet on the film with PET-MAD and D3, 16 runs (165 atoms): 363 to 841 s each on 4 vCPUs (AMD EPYC).", "r²SCAN+rVV10 relaxation of the stack in our DFT code, 16 runs (165 atoms): 59 to 158 s each on 16 vCPUs (AMD EPYC, Intel Xeon)."]}